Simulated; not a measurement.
{"formula": "KY(SeO3)2", "space_group": "Pnma", "property": "Bader charges", "method": {"name": "r²SCAN, with Bader's analysis of the density", "program": "our DFT code", "known_error": "In our tests on over 100 crystals, our DFT code's and VASP's mean charges of an element differed by 0.01 e in the median, and by about 0.3 e at most, in perchlorates, where our DFT code's match a calculation with all the electrons."}, "notes": ["A Bader charge is not an oxidation state: in a salt it's usually smaller, and in an alloy it also counts how the atoms share the space.", "Our own script averages the atoms' charges, and gives any maximum of the density on a bond between two like atoms of a non-metal or metalloid to those atoms.", "The remaining notes are on the crystal's structure and ground state.", "The gap in r²SCAN is typically 20 to 30% too narrow, by our tests."], "values": {"mean_charges_e": {"K": 0.88, "Y": 2.33, "Se": 2.07, "O": -1.22}, "mean_basin_volumes_Å3": {"K": 20.1, "Y": 12.6, "Se": 17.1, "O": 16.7}}, "structure": {"cell": {"a": 13.432, "b": 5.737, "c": 8.705}, "sites": [["K", "4c", 0.1245, 0.25, 0.0053], ["Y", "4c", 0.4027, 0.25, 0.1925], ["Se", "4c", 0.2057, 0.25, 0.4885], ["Se", "4c", 0.4313, 0.25, 0.7802], ["O", "4c", 0.3255, 0.25, 0.4247], ["O", "4c", 0.475, 0.25, 0.9623], ["O", "8d", 0.0057, 0.5206, 0.2029], ["O", "8d", 0.2085, 0.0186, 0.6101]], "relaxed_in": "r²SCAN", "starting_structure": "a measured one from the Crystallography Open Database"}, "ground_state": {"method": "r²SCAN", "program": "our DFT code", "energy_above_hull_meV_per_atom": 0, "magnetic_order": "none"}, "run_times": {"this_property": ["Our DFT code, r²SCAN single point with Bader charges (40 atoms, 60 k-points): 26 s on 16 vCPUs (AMD EPYC)."]}}